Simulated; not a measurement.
{"formula": "CsSbSiS4", "space_group": "P2_1/m", "property": "Bader charges", "method": {"name": "r²SCAN+rVV10, with Bader's analysis of the density", "program": "our DFT code", "known_error": "In our tests on over 100 crystals, our DFT code's and VASP's mean charges of an element differed by 0.01 e in the median, and by about 0.3 e at most, in perchlorates, where our DFT code's match a calculation with all the electrons."}, "notes": ["Sites are numbered by element in the order of the structure's list, and are given only where an element's atoms differ by 0.05 e or more.", "A Bader charge is not an oxidation state: in a salt it's usually smaller, and in an alloy it also counts how the atoms share the space.", "Our own script averages the atoms' charges, and gives any maximum of the density on a bond between two like atoms of a non-metal or metalloid to those atoms.", "The values leave out spin–orbit coupling.", "The remaining notes are on the crystal's structure and ground state.", "The gap in r²SCAN+rVV10 is typically 20 to 30% too narrow, by our tests."], "values": {"mean_charges_e": {"Cs": 0.84, "Sb": 1.33, "Si": 2.69, "S": -1.22}, "charges_of_unlike_sites_e": {"S1": -1.36, "S2": -1.15, "S3": -1.17}, "mean_basin_volumes_Å3": {"Cs": 38.5, "Sb": 21.9, "Si": 5.5, "S": 31.9}}, "structure": {"cell": {"a": 6.485, "b": 6.709, "c": 9.531, "beta": 110.78}, "sites": [["Cs", "2e", 0.2139, 0.25, 0.4416], ["Sb", "2e", 0.2766, 0.25, 1.0064], ["Si", "2e", 0.7249, 0.25, 0.8273], ["S", "2e", 0.9051, 0.25, 0.6879], ["S", "2e", 0.9261, 0.25, 0.0623], ["S", "4f", 0.4924, 0.4976, 0.2096]], "relaxed_in": "r²SCAN+rVV10", "starting_structure": "a calculated one from the Alexandria database"}, "ground_state": {"method": "r²SCAN+rVV10", "program": "our DFT code", "energy_above_hull_meV_per_atom": 22, "magnetic_order": "none"}, "notes_on_the_results": {"notes": ["The remaining notes are on the crystal's structure and ground state.", "The crystal lies 22 meV per atom above another structure of this formula, one from our own calculations in space group P2_1."]}, "run_times": {"this_property": ["Our DFT code, r²SCAN+rVV10 single point with Bader charges (14 atoms, 96 k-points): 13 s on 16 vCPUs (Intel Xeon)."]}}